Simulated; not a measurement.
{"formula": "Mn2TiO4", "space_group": "P4_322", "property": "orbital make-up of the electronic states", "method": {"name": "r²SCAN+U (U = 1.7 eV on Mn and 1.4 eV on Ti), with Löwdin's projections of the states", "program": "our DFT code", "known_error": "In our tests on eleven compounds of Cr to Ni, VASP's U, which acts on other orbitals than our DFT code's, gave the d states 1 to 9 points more of the valence edge, in one made the lowest empty state another band's, and moved the d states' centre up by up to 0.4 eV and the anion's p down by up to 0.6 in the five where those were compared, while another choice of orbitals often changes a share by 10 to 60% of itself."}, "notes": ["Our DFT code projects the states on free atoms' orbitals, made orthogonal by Löwdin's method, and our own script averages over energy, so counts and shares are approximate.", "A shell's centre is the mean energy of the middle 80% of its filled states, over all its element's atoms, and its marks are the means around their 10% and 90% points. Its count includes its share of the bonds, so a formally empty shell has one too.", "What a shell has below the lowest energy that is counted, as in the 2s bands of N, O and F, is left out, so its count can be short.", "Energies are from the valence-band top, and states are counted down to −12 eV. A shell may have gaps between its marks, so its centre is a mean and needn't be a level. Weight in a distant band can pull a mark far out, and the centre too.", "The U lowers the filled states of the shell that it acts on and raises the empty ones, so these figures depend on its size.", "The shares of the highest filled and the lowest empty state are means over any states that are degenerate with them. Those within 0.3 eV can differ, since a flatter band nearby can outweigh that state.", "The rest of the states lies in shells that aren't named, such as most elements' outer s, or in no orbital, as between the atoms. Most metals' empty p shells aren't projected on, so their neighbours' counts and shares take in part of that weight.", "The remaining notes are on the crystal's structure and ground state.", "In our tests on oxides of divalent Mn or Ni, the gap in r²SCAN with a U was mostly too narrow, by up to 1.8 eV.", "r²SCAN+U can choose the wrong magnetic order, or give one to a crystal that really has none."], "structure": {"cell": {"a": 6.168, "c": 8.59}, "sites": [["Mn", "4a", 0, 0.2528, 0], ["Mn", "4c", 0.2512, 0.2512, 0.625], ["Ti", "4b", 0.5, 0.245, 0], ["O", "8d", 0.0354, 0.2716, 0.2538], ["O", "8d", 0.2702, 0.4845, 0.0209]], "relaxed_in": "r²SCAN+U (U = 1.7 eV on Mn and 1.4 eV on Ti)", "starting_structure": "a calculated one from the Materials Project"}, "values": {"filled_shells": {"Mn 3d": {"electrons_per_atom": 5.2, "centre_eV": -2.85, "lower_mark_eV": -5.4, "upper_mark_eV": -0.8}, "Ti 3d": {"electrons_per_atom": 1.9, "centre_eV": -4.87, "lower_mark_eV": -6.2, "upper_mark_eV": -2.1}, "O 2p": {"electrons_per_atom": 5.1, "centre_eV": -4.21, "lower_mark_eV": -5.9, "upper_mark_eV": -1.8}}, "shares_within_0.3_eV_of_the_valence_band_top_percent": {"Mn 3d": 51, "O 2p": 43, "Ti 3d": 2, "the rest": 3}, "shares_within_0.3_eV_of_the_conduction_band_bottom_percent": {"Ti 3d": 78, "O 2p": 11, "Mn 3d": 5, "the rest": 6}, "shares_of_the_highest_filled_state_percent": {"Mn 3d": 48, "O 2p": 48, "Ti 3d": 2, "the rest": 2}, "shares_of_the_lowest_empty_state_percent": {"Ti 3d": 70, "O 2p": 9, "Mn 3d": 2, "the rest": 19}}, "ground_state": {"method": "r²SCAN+U", "program": "our DFT code", "energy_above_hull_meV_per_atom": 0, "magnetic_order": "ferrimagnetic"}, "run_times": {"this_property": ["Our DFT code, r²SCAN+U single point with density of states (28 atoms, 48 k-points, 567-point k-mesh for the density of states, spin-polarised): 2.0 min on 16 vCPUs (AMD EPYC)."]}}